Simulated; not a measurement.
{"formula": "NdScNpO6", "space_group": "P-31c", "property": "band gap", "method": {"name": "HSE06, without phonons or spin–orbit coupling", "program": "our DFT code", "known_error": "We have no test on such magnets, and in our tests on four magnetic dioxides of actinides HSE06 missed the measured gap by 0.3 eV on average."}, "notes": ["The least direct gap is taken within one spin.", "HSE06's band edges were sought on its k-mesh, at points where the ground state's bands lie at or near their edges, and where its own levels pointed to a narrower gap. So a place that symmetry doesn't fix is usually taken from those bands, and is only rough.", "Real 4f levels can lie within the gap, and absorb light below it.", "Spin–orbit coupling, which is left out, splits a partly filled f shell, and may change this gap markedly.", "Coordinates of k are in the reciprocal axes of the conventional cell.", "The remaining notes are on the crystal's structure and ground state.", "Nd is calculated as trivalent, with its 4f electrons held in the core, so their moment and levels are left out. Its PAW file is pslibrary's, regenerated with an added f projector that was set by agreement with VASP.", "A partly filled 5f shell has several states in r²SCAN, and a calculation can end in one that is up to 0.1 eV per atom above the lowest, with another gap and another ranking of the magnetic orders.", "The ground state's moments on neptunium are the spins alone, without the orbital moments that spin–orbit coupling brings. The real moments on neptunium, and their order, may be quite different, or they may vanish.", "r²SCAN puts the filled 5f levels of neptunium too high and the empty ones too low, so the real gap may be much wider than r²SCAN's, as it was by 1.5 to 2 eV in our tests of three dioxides.", "The ground state's values with spin–orbit coupling are our DFT code's without it, plus the changes that VASP finds in r²SCAN, since our DFT code can't add it with our PAW files that hold 4f electrons in the core.", "r²SCAN can choose the wrong magnetic order, or give one to a crystal that really has none."], "caution": "The crystal's structure or ground state is in some doubt; see the notes after the results.", "values": {"band_gap_eV": 3.89, "gap_type": "indirect", "valence_top_at": "Γ", "conduction_bottom_at": "near k = (0.29, 0, 0)", "least_direct_gap_eV": 3.95, "least_direct_gap_at": "Γ", "band_gap_with_spin_orbit_eV": null}, "structure": {"cell": {"a": 5.53, "c": 9.912}, "sites": [["Nd", "2b", 0, 0, 0], ["Sc", "2c", "1/3", "2/3", 0.25], ["Np", "2d", "2/3", "1/3", 0.25], ["O", "12i", 0.0067, 0.3612, 0.64]], "relaxed_in": "r²SCAN", "starting_structure": "a calculated one from the Alexandria database"}, "ground_state": {"method": "r²SCAN", "program": "our DFT code", "energy_above_hull_meV_per_atom": 2, "band_gap_eV": 2.16, "band_gap_with_spin_orbit_eV": 1.84, "magnetic_order_without_4f_moments": "ferromagnetic", "kind_of_order_is_decided_in_this_method": false}, "notes_on_the_results": {"notes": ["Both edges belong to the majority spin.", "HSE06 with spin–orbit coupling isn't set up here for magnets. The change that the coupling makes in VASP's r²SCAN would leave a gap of 3.58 eV, but what it does to this partly filled shell there needn't hold in HSE06.", "The remaining notes are on the crystal's structure and ground state.", "The magnetic order is undecided, since the lowest states are too close to rank with confidence.", "The ground state's band edges weren't searched for again with spin–orbit coupling, so its gap with that may be too wide."]}, "run_times": {"this_property": ["Our DFT code, HSE06 single point with band energies, 2 runs (18 atoms, 48 k-points, bands at 4 k-points, spin-polarised): 4.2 to 6.2 min each on 16 vCPUs (Intel Xeon).", "Our DFT code, PBEsol+U single point, 2 runs (18 atoms, 12 k-points, spin-polarised): 13 to 17 s each on 4 vCPUs (Intel Xeon).", "Our DFT code, PBEsol+U search for the lowest filling of the orbitals (18 atoms, 12 k-points, spin-polarised, light settings): 2.4 min on 4 vCPUs (Intel Xeon).", "Together these used 3.0 vCPU-hours."]}}